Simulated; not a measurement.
{"material": "monolayer GeSe on Ti(10-10)", "family": "contacts to monolayer semiconductors", "design": {"channel": "GeSe", "contact": "Ti", "face": "(10-10)"}, "system": "monolayer GeSe on Ti(10-10)", "channel": "GeSe", "contact": "Ti", "contact_structure": "hcp", "contact_face": "(10-10)", "method": "One unstrained sheet on a slab of the contact, relaxed in r²SCAN+rVV10 by our DFT code, with 0.1 eV of Gaussian smearing, from a structure that the learned potential PET-MAD had chosen and relaxed. The free sheet's HSE06 band edges, with spin–orbit shifts from r²SCAN in VASP, are placed by the electrostatic potential at the sheet's innermost atoms. The values are the cells' weighted mean.", "check_against_measurements": {"summary": "Against published spectra of 18 monolayers on clean conductors (such as those of Bruix et al.), hole barriers were 0.20 eV off (root mean square, and 0.64 at worst), and the change from one channel to another 0.13 eV off, while three monolayer transistors' electron barriers (Xing et al. and Liu et al.) were 0.16 to 0.63 eV under the calculated ones. The change from one contact to another is much less sure: in those spectra it was 0.23 eV off, no better than predicting no change (0.20), and in devices, mostly of thicker flakes that were calculated as one sheet, it was 0.34 eV off against 0.42, a gain that rests on one laboratory's series, with only 5 of 14 large calculated changes measured at half their size or more. One more measured contact gave no result, as its relaxation didn't settle. A later comparison, with one spectrum each of MoSSe, WSSe, PtTe₂, phosphorene, arsenene and PbI₂ (such as that of Sakano et al.), was worse: their hole barriers were 0.38 eV off (0.73 for phosphorene), and a change of channel 0.41 eV, against 0.73 for predicting none. Beyond those, only the dichalcogenides of Mo and W, PtSe₂, InSe and GaSe were compared. The other properties, the metallic compounds and most of the other contacts weren't.", "properties": {"electron barrier": {"bar": "missed, with an error of 0.23 eV in a change of contact in spectra, against 0.20 for predicting no change, though it met the bar in devices and, over all the spectra, for a change of channel", "least_change_taken_as_resolved": "0.45 eV"}, "hole barrier": {"bar": "missed, with an error of 0.23 eV in a change of contact in spectra, against 0.20 for predicting no change, though it met the bar in devices and, over all the spectra, for a change of channel", "least_change_taken_as_resolved": "0.45 eV"}}, "failed": {"a barrier's change between two contacts, against spectra": "an error in a change of 0.23 eV, against a bar of 0.40 and 0.20 for predicting no change, though it beat that against devices"}}, "limits": "This is an ideal, clean and static contact to an undoped sheet, unlike a metal that is evaporated straight onto one. The free sheet's edges are moved rigidly, which leaves out the contact's screening of the gap and the mixing of their states. Barriers read from transistors can be far lower. Only pure Fe, Co and Ni have spin, and no charge density wave is looked for, though a contact's free top layer can relax into one. The sheet can shift one thin slab's work function by up to about 0.3 eV.", "caution": "Some of these results are doubtful; see the notes after them.", "definitions": "The electron barrier is the sheet's conduction edge less the Fermi level, and the hole barrier the Fermi level less its valence edge. The spacing is between the two facing planes of atoms. The work of separation parts the two without letting either relax.", "free_sheet": {"structure": "puckered", "lattice_A": [3.768, 4.628], "ionisation_energy_eV": 5.114, "electron_affinity_eV": 3.244}, "values": {"electron_barrier_eV": 0.898, "hole_barrier_eV": 0.972, "work_function_of_slab_underside_eV": 3.927, "vacuum_level_change_on_adding_sheet_eV": 0.678, "rigid_work_of_separation_J_per_m2": 4.667, "spacing_between_outer_planes_A": 1.46}, "cells": [{"contact_thickness": "8 planes", "contact_strains": [0.001, 0.0005], "area_A2": 122.07, "weight": 0.5, "values": {"electron_barrier_eV": 0.898, "hole_barrier_eV": 0.973, "work_function_of_slab_underside_eV": 3.897, "vacuum_level_change_on_adding_sheet_eV": 0.71, "rigid_work_of_separation_J_per_m2": 4.662, "spacing_between_outer_planes_A": 1.462}, "largest_force_eV_per_A": 0.01, "structure_from_learned_potential": {"cell_A": [[0.0, 4.628, 0.0], [-26.378, 0.0, 0.0], [0.0, 0.0, 27.182]], "symbols": ["Ge", "Ge", "Se", "Se", "Ge", "Ge", "Se", "Se", "Ge", "Ge", "Se", "Se", "Ge", "Ge", "Se", "Se", "Ge", "Ge", "Se", "Se", "Ge", "Ge", "Se", "Se", "Ge", "Ge", "Se", "Se", "Ti", "Ti", "Ti", "Ti", "Ti", "Ti", "Ti", "Ti", "Ti", "Ti", "Ti", "Ti", "Ti", "Ti", "Ti", "Ti", "Ti", "Ti", "Ti", "Ti", "Ti", "Ti", "Ti", "Ti", "Ti", "Ti", "Ti", "Ti", "Ti", "Ti", "Ti", "Ti", "Ti", "Ti", "Ti", "Ti", "Ti", "Ti", "Ti", "Ti", "Ti", "Ti", "Ti", "Ti", "Ti", "Ti", "Ti", "Ti", "Ti", "Ti", "Ti", "Ti", "Ti", "Ti", "Ti", "Ti", "Ti", "Ti", "Ti", "Ti", "Ti", "Ti", "Ti", "Ti", "Ti", "Ti", "Ti", "Ti", "Ti", "Ti", "Ti", "Ti"], "positions_A": [[-23.174, -1.718, 16.771], [-20.978, -0.133, 19.911], [-22.906, -1.808, 19.285], [-20.805, 1.916, 16.582], [-19.167, -0.311, 18.129], [-17.396, -0.125, 19.935], [-19.193, -1.948, 20.123], [-17.529, 1.998, 16.612], [-14.936, -1.944, 16.802], [-13.653, -0.139, 20.18], [-15.467, -1.723, 19.33], [-13.394, 0.77, 17.636], [-11.733, -2.056, 16.856], [-9.79, -0.148, 20.182], [-11.723, -1.669, 20.073], [-10.069, 0.761, 17.634], [-8.538, -1.971, 16.804], [-6.064, -0.125, 19.928], [-7.981, -1.738, 19.328], [-5.901, 2.02, 16.605], [-4.279, -0.296, 18.13], [-2.474, -0.124, 19.914], [-4.26, -1.939, 20.119], [-2.65, 1.931, 16.582], [-0.265, -1.741, 16.78], [1.46, -0.361, 19.915], [-0.555, -1.807, 19.288], [1.458, 0.726, 17.606], [0.006, 0.39, 15.545], [-2.93, -0.336, 15.701], [-5.732, -0.272, 15.707], [-8.819, 0.163, 15.498], [-11.732, 0.128, 15.664], [-14.648, 0.185, 15.503], [-17.709, -0.29, 15.71], [-20.511, -0.349, 15.705], [-23.433, 0.419, 15.554], [-24.9, 2.575, 14.503], [-1.387, 2.35, 14.348], [-4.338, 2.143, 14.518], [-7.35, 2.285, 14.465], [-10.291, 2.419, 14.441], [-13.172, 2.426, 14.442], [-16.105, 2.289, 14.451], [-19.102, 2.134, 14.524], [-22.042, 2.358, 14.335], [-24.913, 0.0, 13.001], [-1.466, 0.0, 13.001], [-4.396, 0.0, 13.001], [-7.327, 0.0, 13.001], [-10.258, 0.0, 13.001], [-13.189, 0.0, 13.001], [-16.12, 0.0, 13.001], [-19.051, 0.0, 13.001], [-21.982, 0.0, 13.001], [-23.447, 2.314, 11.971], [-26.378, 2.314, 11.971], [-2.931, 2.314, 11.971], [-5.862, 2.314, 11.971], [-8.793, 2.314, 11.971], [-11.724, 2.314, 11.971], [-14.654, 2.314, 11.971], [-17.585, 2.314, 11.971], [-20.516, 2.314, 11.971], [-23.447, 0.0, 10.343], [0.0, 0.0, 10.343], [-2.931, 0.0, 10.343], [-5.862, 0.0, 10.343], [-8.793, 0.0, 10.343], [-11.724, 0.0, 10.343], [-14.654, 0.0, 10.343], [-17.585, 0.0, 10.343], [-20.516, 0.0, 10.343], [-21.982, 2.314, 9.41], [-24.913, 2.314, 9.41], [-1.466, 2.314, 9.41], [-4.396, 2.314, 9.41], [-7.327, 2.314, 9.41], [-10.258, 2.314, 9.41], [-13.189, 2.314, 9.41], [-16.12, 2.314, 9.41], [-19.051, 2.314, 9.41], [-21.982, 0.0, 7.875], [-24.913, 0.0, 7.875], [-1.466, 0.0, 7.875], [-4.396, 0.0, 7.875], [-7.327, 0.0, 7.875], [-10.258, 0.0, 7.875], [-13.189, 0.0, 7.875], [-16.12, 0.0, 7.875], [-19.051, 0.0, 7.875], [-20.516, 2.314, 7.0], [-23.447, 2.314, 7.0], [-26.378, 2.314, 7.0], [-2.931, 2.314, 7.0], [-5.862, 2.314, 7.0], [-8.793, 2.314, 7.0], [-11.724, 2.314, 7.0], [-14.654, 2.314, 7.0], [-17.585, 2.314, 7.0]]}, "structure_after_dft": {"cell_A": [[0.0, 4.628, 0.0], [-26.378, 0.0, 0.0], [0.0, 0.0, 27.182]], "symbols": ["Ge", "Ge", "Se", "Se", "Ge", "Ge", "Se", "Se", "Ge", "Ge", "Se", "Se", "Ge", "Ge", "Se", "Se", "Ge", "Ge", "Se", "Se", "Ge", "Ge", "Se", "Se", "Ge", "Ge", "Se", "Se", "Ti", "Ti", "Ti", "Ti", "Ti", "Ti", "Ti", "Ti", "Ti", "Ti", "Ti", "Ti", "Ti", "Ti", "Ti", "Ti", "Ti", "Ti", "Ti", "Ti", "Ti", "Ti", "Ti", "Ti", "Ti", "Ti", "Ti", "Ti", "Ti", "Ti", "Ti", "Ti", "Ti", "Ti", "Ti", "Ti", "Ti", "Ti", "Ti", "Ti", "Ti", "Ti", "Ti", "Ti", "Ti", "Ti", "Ti", "Ti", "Ti", "Ti", "Ti", "Ti", "Ti", "Ti", "Ti", "Ti", "Ti", "Ti", "Ti", "Ti", "Ti", "Ti", "Ti", "Ti", "Ti", "Ti", "Ti", "Ti", "Ti", "Ti", "Ti", "Ti"], "positions_A": [[-23.095, -1.628, 16.792], [-20.944, -0.132, 19.966], [-22.907, -1.764, 19.277], [-20.831, 1.861, 16.589], [-19.15, -0.334, 18.164], [-17.412, -0.09, 19.984], [-19.161, -1.944, 20.21], [-17.36, 1.85, 16.595], [-15.076, -1.639, 16.735], [-13.643, -0.006, 20.085], [-15.414, -1.617, 19.278], [-13.368, 0.858, 17.546], [-11.723, -1.911, 17.202], [-9.804, -0.007, 20.085], [-11.724, -1.607, 19.95], [-10.078, 0.858, 17.547], [-8.37, -1.638, 16.735], [-6.034, -0.091, 19.984], [-8.032, -1.617, 19.278], [-6.086, 1.85, 16.596], [-4.298, -0.334, 18.164], [-2.502, -0.132, 19.966], [-4.285, -1.944, 20.21], [-2.615, 1.861, 16.588], [-0.353, -1.626, 16.791], [1.466, -0.286, 19.869], [-0.539, -1.764, 19.276], [1.466, 0.807, 17.527], [-0.08, 0.462, 15.569], [-2.975, -0.401, 15.741], [-5.735, -0.411, 15.74], [-8.632, 0.45, 15.537], [-11.723, 0.145, 15.679], [-14.816, 0.45, 15.538], [-17.712, -0.41, 15.74], [-20.471, -0.401, 15.74], [-23.368, 0.46, 15.569], [-24.913, 2.519, 14.51], [-1.41, 2.36, 14.294], [-4.365, 2.079, 14.531], [-7.319, 2.352, 14.291], [-10.269, 2.42, 14.508], [-13.177, 2.419, 14.508], [-16.128, 2.352, 14.291], [-19.082, 2.079, 14.531], [-22.037, 2.36, 14.294], [-24.913, 0.0, 12.981], [-1.466, 0.0, 12.981], [-4.396, 0.0, 12.981], [-7.327, 0.0, 12.981], [-10.258, 0.0, 12.981], [-13.189, 0.0, 12.981], [-16.12, 0.0, 12.981], [-19.051, 0.0, 12.981], [-21.982, 0.0, 12.981], [-23.447, 2.314, 11.955], [-26.378, 2.314, 11.955], [-2.931, 2.314, 11.955], [-5.862, 2.314, 11.955], [-8.793, 2.314, 11.955], [-11.724, 2.314, 11.955], [-14.654, 2.314, 11.955], [-17.585, 2.314, 11.955], [-20.516, 2.314, 11.955], [-23.447, 0.0, 10.383], [0.0, 0.0, 10.383], [-2.931, 0.0, 10.383], [-5.862, 0.0, 10.383], [-8.793, 0.0, 10.383], [-11.724, 0.0, 10.383], [-14.654, 0.0, 10.383], [-17.585, 0.0, 10.383], [-20.516, 0.0, 10.383], [-21.982, 2.314, 9.428], [-24.913, 2.314, 9.428], [-1.466, 2.314, 9.428], [-4.396, 2.314, 9.428], [-7.327, 2.314, 9.428], [-10.258, 2.314, 9.428], [-13.189, 2.314, 9.428], [-16.12, 2.314, 9.428], [-19.051, 2.314, 9.428], [-21.982, 0.0, 7.859], [-24.913, 0.0, 7.859], [-1.466, 0.0, 7.859], [-4.396, 0.0, 7.859], [-7.327, 0.0, 7.859], [-10.258, 0.0, 7.859], [-13.189, 0.0, 7.859], [-16.12, 0.0, 7.859], [-19.051, 0.0, 7.859], [-20.516, 2.314, 6.989], [-23.447, 2.314, 6.989], [-26.378, 2.314, 6.989], [-2.931, 2.314, 6.989], [-5.862, 2.314, 6.989], [-8.793, 2.314, 6.989], [-11.724, 2.314, 6.989], [-14.654, 2.314, 6.989], [-17.585, 2.314, 6.989]]}}, {"contact_thickness": "10 planes", "contact_strains": [0.001, 0.0005], "area_A2": 122.07, "weight": 0.5, "values": {"electron_barrier_eV": 0.898, "hole_barrier_eV": 0.972, "work_function_of_slab_underside_eV": 3.956, "vacuum_level_change_on_adding_sheet_eV": 0.647, "rigid_work_of_separation_J_per_m2": 4.672, "spacing_between_outer_planes_A": 1.458}, "largest_force_eV_per_A": 0.039, "structure_from_learned_potential": {"cell_A": [[0.0, 4.628, 0.0], [-26.378, 0.0, 0.0], [0.0, 0.0, 29.712]], "symbols": ["Ge", "Ge", "Se", "Se", "Ge", "Ge", "Se", "Se", "Ge", "Ge", "Se", "Se", "Ge", "Ge", "Se", "Se", "Ge", "Ge", "Se", "Se", "Ge", "Ge", "Se", "Se", "Ge", "Ge", "Se", "Se", "Ti", "Ti", "Ti", "Ti", "Ti", "Ti", "Ti", "Ti", "Ti", "Ti", "Ti", "Ti", "Ti", "Ti", "Ti", "Ti", "Ti", "Ti", "Ti", "Ti", "Ti", "Ti", "Ti", "Ti", "Ti", "Ti", "Ti", "Ti", "Ti", "Ti", "Ti", "Ti", "Ti", "Ti", "Ti", "Ti", "Ti", "Ti", "Ti", "Ti", "Ti", "Ti", "Ti", "Ti", "Ti", "Ti", "Ti", "Ti", "Ti", "Ti", "Ti", "Ti", "Ti", "Ti", "Ti", "Ti", "Ti", "Ti", "Ti", "Ti", "Ti", "Ti", "Ti", "Ti", "Ti", "Ti", "Ti", "Ti", "Ti", "Ti", "Ti", "Ti", "Ti", "Ti", "Ti", "Ti", "Ti", "Ti", "Ti", "Ti", "Ti", "Ti", "Ti", "Ti", "Ti", "Ti", "Ti", "Ti", "Ti", "Ti"], "positions_A": [[-23.161, -1.695, 19.284], [-20.985, -0.132, 22.433], [-22.924, -1.797, 21.806], [-20.81, 1.908, 19.111], [-19.166, -0.317, 20.66], [-17.4, -0.119, 22.468], [-19.198, -1.943, 22.662], [-17.52, 1.985, 19.147], [-14.941, -1.929, 19.332], [-13.656, -0.124, 22.709], [-15.468, -1.714, 21.867], [-13.396, 0.783, 20.164], [-11.735, -2.045, 19.383], [-9.791, -0.128, 22.712], [-11.722, -1.65, 22.598], [-10.073, 0.773, 20.163], [-8.547, -1.964, 19.329], [-6.073, -0.107, 22.456], [-7.985, -1.718, 21.854], [-5.913, 2.032, 19.129], [-4.287, -0.284, 20.661], [-2.48, -0.118, 22.445], [-4.273, -1.925, 22.652], [-2.687, 1.957, 19.116], [-0.227, -1.821, 19.32], [1.443, -0.352, 22.444], [-0.57, -1.806, 21.827], [1.442, 0.736, 20.128], [0.04, 0.319, 18.059], [-2.941, -0.318, 18.225], [-5.737, -0.261, 18.229], [-8.825, 0.171, 18.025], [-11.736, 0.138, 18.192], [-14.653, 0.196, 18.034], [-17.705, -0.301, 18.246], [-20.507, -0.357, 18.239], [-23.412, 0.443, 18.085], [-24.871, 2.564, 17.027], [-1.368, 2.334, 16.912], [-4.342, 2.152, 17.045], [-7.359, 2.29, 16.991], [-10.296, 2.425, 16.97], [-13.176, 2.429, 16.972], [-16.106, 2.291, 16.977], [-19.093, 2.127, 17.059], [-22.016, 2.358, 16.848], [-24.913, 0.0, 15.529], [-1.466, 0.0, 15.529], [-4.396, 0.0, 15.529], [-7.327, 0.0, 15.529], [-10.258, 0.0, 15.529], [-13.189, 0.0, 15.529], [-16.12, 0.0, 15.529], [-19.051, 0.0, 15.529], [-21.982, 0.0, 15.529], [-23.447, 2.314, 14.495], [-26.378, 2.314, 14.495], [-2.931, 2.314, 14.495], [-5.862, 2.314, 14.495], [-8.793, 2.314, 14.495], [-11.724, 2.314, 14.495], [-14.654, 2.314, 14.495], [-17.585, 2.314, 14.495], [-20.516, 2.314, 14.495], [-23.447, 0.0, 12.873], [0.0, 0.0, 12.873], [-2.931, 0.0, 12.873], [-5.862, 0.0, 12.873], [-8.793, 0.0, 12.873], [-11.724, 0.0, 12.873], [-14.654, 0.0, 12.873], [-17.585, 0.0, 12.873], [-20.516, 0.0, 12.873], [-21.982, 2.314, 11.951], [-24.913, 2.314, 11.951], [-1.466, 2.314, 11.951], [-4.396, 2.314, 11.951], [-7.327, 2.314, 11.951], [-10.258, 2.314, 11.951], [-13.189, 2.314, 11.951], [-16.12, 2.314, 11.951], [-19.051, 2.314, 11.951], [-21.982, 0.0, 10.288], [-24.913, 0.0, 10.288], [-1.466, 0.0, 10.288], [-4.396, 0.0, 10.288], [-7.327, 0.0, 10.288], [-10.258, 0.0, 10.288], [-13.189, 0.0, 10.288], [-16.12, 0.0, 10.288], [-19.051, 0.0, 10.288], [-20.516, 2.314, 9.411], [-23.447, 2.314, 9.411], [-26.378, 2.314, 9.411], [-2.931, 2.314, 9.411], [-5.862, 2.314, 9.411], [-8.793, 2.314, 9.411], [-11.724, 2.314, 9.411], [-14.654, 2.314, 9.411], [-17.585, 2.314, 9.411], [-20.516, 0.0, 7.84], [-23.447, 0.0, 7.84], [0.0, 0.0, 7.84], [-2.931, 0.0, 7.84], [-5.862, 0.0, 7.84], [-8.793, 0.0, 7.84], [-11.724, 0.0, 7.84], [-14.654, 0.0, 7.84], [-17.585, 0.0, 7.84], [-19.051, 2.314, 7.0], [-21.982, 2.314, 7.0], [-24.913, 2.314, 7.0], [-1.466, 2.314, 7.0], [-4.396, 2.314, 7.0], [-7.327, 2.314, 7.0], [-10.258, 2.314, 7.0], [-13.189, 2.314, 7.0], [-16.12, 2.314, 7.0]]}, "structure_after_dft": {"cell_A": [[0.0, 4.628, 0.0], [-26.378, 0.0, 0.0], [0.0, 0.0, 29.712]], "symbols": ["Ge", "Ge", "Se", "Se", "Ge", "Ge", "Se", "Se", "Ge", "Ge", "Se", "Se", "Ge", "Ge", "Se", "Se", "Ge", "Ge", "Se", "Se", "Ge", "Ge", "Se", "Se", "Ge", "Ge", "Se", "Se", "Ti", "Ti", "Ti", "Ti", "Ti", "Ti", "Ti", "Ti", "Ti", "Ti", "Ti", "Ti", "Ti", "Ti", "Ti", "Ti", "Ti", "Ti", "Ti", "Ti", "Ti", "Ti", "Ti", "Ti", "Ti", "Ti", "Ti", "Ti", "Ti", "Ti", "Ti", "Ti", "Ti", "Ti", "Ti", "Ti", "Ti", "Ti", "Ti", "Ti", "Ti", "Ti", "Ti", "Ti", "Ti", "Ti", "Ti", "Ti", "Ti", "Ti", "Ti", "Ti", "Ti", "Ti", "Ti", "Ti", "Ti", "Ti", "Ti", "Ti", "Ti", "Ti", "Ti", "Ti", "Ti", "Ti", "Ti", "Ti", "Ti", "Ti", "Ti", "Ti", "Ti", "Ti", "Ti", "Ti", "Ti", "Ti", "Ti", "Ti", "Ti", "Ti", "Ti", "Ti", "Ti", "Ti", "Ti", "Ti", "Ti", "Ti"], "positions_A": [[-23.069, -1.614, 19.311], [-20.951, -0.143, 22.498], [-22.903, -1.782, 21.797], [-20.818, 1.875, 19.108], [-19.155, -0.322, 20.692], [-17.41, -0.093, 22.509], [-19.159, -1.947, 22.728], [-17.378, 1.878, 19.119], [-15.08, -1.642, 19.253], [-13.638, -0.015, 22.611], [-15.415, -1.62, 21.796], [-13.367, 0.857, 20.077], [-11.717, -1.921, 19.723], [-9.808, -0.016, 22.614], [-11.724, -1.616, 22.472], [-10.076, 0.858, 20.079], [-8.36, -1.639, 19.252], [-6.039, -0.094, 22.514], [-8.031, -1.62, 21.8], [-6.071, 1.877, 19.12], [-4.296, -0.322, 20.693], [-2.498, -0.142, 22.496], [-4.288, -1.947, 22.729], [-2.637, 1.88, 19.11], [-0.37, -1.623, 19.312], [1.464, -0.313, 22.389], [-0.547, -1.784, 21.795], [1.463, 0.784, 20.059], [-0.073, 0.463, 18.096], [-2.972, -0.385, 18.27], [-5.746, -0.388, 18.272], [-8.65, 0.447, 18.058], [-11.721, 0.143, 18.211], [-14.797, 0.446, 18.058], [-17.703, -0.388, 18.274], [-20.475, -0.389, 18.269], [-23.368, 0.473, 18.1], [-24.908, 2.523, 17.018], [-1.418, 2.354, 16.812], [-4.367, 2.093, 17.045], [-7.312, 2.347, 16.805], [-10.269, 2.423, 17.013], [-13.173, 2.422, 17.015], [-16.133, 2.346, 16.81], [-19.08, 2.092, 17.045], [-22.025, 2.357, 16.804], [-24.913, 0.0, 15.524], [-1.466, 0.0, 15.524], [-4.396, 0.0, 15.524], [-7.327, 0.0, 15.524], [-10.258, 0.0, 15.524], [-13.189, 0.0, 15.524], [-16.12, 0.0, 15.524], [-19.051, 0.0, 15.524], [-21.982, 0.0, 15.524], [-23.447, 2.314, 14.484], [-26.378, 2.314, 14.484], [-2.931, 2.314, 14.484], [-5.862, 2.314, 14.484], [-8.793, 2.314, 14.484], [-11.724, 2.314, 14.484], [-14.654, 2.314, 14.484], [-17.585, 2.314, 14.484], [-20.516, 2.314, 14.484], [-23.447, 0.0, 12.892], [0.0, 0.0, 12.892], [-2.931, 0.0, 12.892], [-5.862, 0.0, 12.892], [-8.793, 0.0, 12.892], [-11.724, 0.0, 12.892], [-14.654, 0.0, 12.892], [-17.585, 0.0, 12.892], [-20.516, 0.0, 12.892], [-21.982, 2.314, 11.963], [-24.913, 2.314, 11.963], [-1.466, 2.314, 11.963], [-4.396, 2.314, 11.963], [-7.327, 2.314, 11.963], [-10.258, 2.314, 11.963], [-13.189, 2.314, 11.963], [-16.12, 2.314, 11.963], [-19.051, 2.314, 11.963], [-21.982, 0.0, 10.325], [-24.913, 0.0, 10.325], [-1.466, 0.0, 10.325], [-4.396, 0.0, 10.325], [-7.327, 0.0, 10.325], [-10.258, 0.0, 10.325], [-13.189, 0.0, 10.325], [-16.12, 0.0, 10.325], [-19.051, 0.0, 10.325], [-20.516, 2.314, 9.425], [-23.447, 2.314, 9.425], [-26.378, 2.314, 9.425], [-2.931, 2.314, 9.425], [-5.862, 2.314, 9.425], [-8.793, 2.314, 9.425], [-11.724, 2.314, 9.425], [-14.654, 2.314, 9.425], [-17.585, 2.314, 9.425], [-20.516, 0.0, 7.831], [-23.447, 0.0, 7.831], [0.0, 0.0, 7.831], [-2.931, 0.0, 7.831], [-5.862, 0.0, 7.831], [-8.793, 0.0, 7.831], [-11.724, 0.0, 7.831], [-14.654, 0.0, 7.831], [-17.585, 0.0, 7.831], [-19.051, 2.314, 6.991], [-21.982, 2.314, 6.991], [-24.913, 2.314, 6.991], [-1.466, 2.314, 6.991], [-4.396, 2.314, 6.991], [-7.327, 2.314, 6.991], [-10.258, 2.314, 6.991], [-13.189, 2.314, 6.991], [-16.12, 2.314, 6.991]]}}], "notes_on_the_results": {"notes": ["in the first cell, the contact's top atoms have rearranged, by up to 0.47 Å over the learned potential's relaxation and DFT's, while the slab's underside was held flat, so the barriers and the step in the vacuum level include any change that this makes in the contact", "in the first cell, the atoms of the sheet's lowest plane lie from 0.94 to 2.51 Å over the contact's top plane, and the barriers are means over places that differ by up to 0.22 eV", "in the second cell, the contact's top atoms have rearranged, by up to 0.46 Å over the learned potential's relaxation and DFT's, while the slab's underside was held flat, so the barriers and the step in the vacuum level include any change that this makes in the contact", "in the second cell, the atoms of the sheet's lowest plane lie from 0.93 to 2.51 Å over the contact's top plane, and the barriers are means over places that differ by up to 0.24 eV", "a bond in the sheet has changed by over 10%, so the barriers only say where the free sheet's edges would lie"]}, "run_times": ["starting structure from the learned potential PET-MAD, 2 runs (100 to 118 atoms): 97 to 122 s each on 16 vCPUs (AMD EPYC, Intel Xeon).", "r²SCAN+rVV10 relaxation in our DFT code, 2 runs (100 to 118 atoms): 1,785 to 2,587 s each on 60 vCPUs (AMD EPYC).", "r²SCAN+rVV10 single point in our DFT code, 2 runs (100 to 118 atoms): 215 to 327 s each on 60 vCPUs (AMD EPYC, Intel Xeon).", "r²SCAN+rVV10 single points on the whole and its two parts in our DFT code, 2 runs (100 to 118 atoms): 409 to 537 s each on 60 vCPUs (AMD EPYC)."]}